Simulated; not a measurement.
{"formula": "Sr2ScGaS5", "space_group": "Cmc2_1", "property": "point defect", "of": {"defect": "N on S's site", "site": ["S", "4a", 0, 0.0502, 0.6421]}, "method": {"name": "DD-RSH-CAM supercell at one k-point, with the atoms held where r²SCAN left them after a search in PBEsol, and corrected for its size", "program": "VASP 6.6.1, with our DFT code for the band gap and the permittivities, and pydefect 0.10.1 for the correction", "known_error": "Four deep acceptors' levels were 0.4 to 1.2 eV deeper than measured."}, "notes": ["Charges from +1 to −1 were calculated, in a supercell of 54 atoms whose images lie 10.5 Å apart. There, at one mean-value k-point, away from Γ, VASP relaxed eleven defect structures with PBEsol, and then, with r²SCAN, the best at each charge that the defect held. A relaxation stops, often at its first step in the second functional, once it is predicted to gain under 4 meV more in the first or 8 meV in the second, and that gain is counted. One that runs out of steps may have up to 50 meV left. The size correction (after Kumagai and Oba) uses a static permittivity of 12.9 to 14.4 by axis. Of three sites it is on the one that is lowest at a charge of −1, by 0.38 and 0.81 eV in PBEsol. Its other charges were started only there, and on another site its levels may differ. Of the five sites that S has, only three were calculated.", "The remaining notes are on the crystal's structure and ground state.", "The gap in r²SCAN is typically 20 to 30% too narrow, by our tests."], "caution": "Some of these results are doubtful; see the notes after them.", "values": {"stable_charges": null, "transition_levels": null}, "structure": {"cell": {"a": 3.861, "b": 17.436, "c": 12.265}, "sites": [["Sr", "4a", 0, 0.1177, 0], ["Sr", "4a", 0, 0.1299, 0.3634], ["Sc", "4a", 0, 0.2101, 0.6566], ["Ga", "4a", 0, 0.4404, 0.2476], ["S", "4a", 0, 0.0502, 0.6421], ["S", "4a", 0, 0.2919, 0.0191], ["S", "4a", 0, 0.3131, 0.3046], ["S", "4a", 0, 0.3509, 0.678], ["S", "4a", 0, 0.4989, 0.9062]], "relaxed_in": "r²SCAN", "starting_structure": "a calculated one from the Alexandria database"}, "ground_state": {"method": "r²SCAN", "program": "our DFT code", "energy_above_hull_meV_per_atom": 13, "magnetic_order": "none"}, "notes_on_the_results": {"notes": ["VASP then ran DD-RSH-CAM on three of the defect's structures and on the perfect cell, with the atoms held. Those are the states that were stable in r²SCAN or might become so, and the hybrid hasn't tested any other charge. The valence-band top is the perfect cell's highest level, moved by r²SCAN's step from its k-point to the true top, and the gap of 3.6 eV is DD-RSH-CAM's by our DFT code. DD-RSH-CAM's share of exact exchange falls from 100% at short range to 19% at long range, which is the inverse of the crystal's electronic permittivity, and is half way between at 0.4 Å.", "Its levels in DD-RSH-CAM aren't settled, since at a charge of +1 a carrier has a wide orbital, which in so small a cell gains up to 0.3 eV too much by exchange with itself.", "Counting from the valence-band top, the study from r²SCAN's energies, in HSE06's gap of 2.9 eV, has (0/−1) at 0.91 eV. That puts (0/−1) 2.02 eV below HSE06's conduction-band bottom.", "These further numbers aren't settled. By DD-RSH-CAM's own states, at +1, 0 and −1, (+1/0) lies 0.14 eV above the valence-band top, and (0/−1) lies 1.42 eV above the valence-band top. The energy of so spread a hole depends on the cell. At its one k-point, the perfect crystal's highest filled level lies 0.13 eV below the valence-band top, and the hole gains up to 0.31 eV by exchange with itself."]}, "run_times": {"this_property": ["Our DFT code, r²SCAN DFPT permittivity and Born charges with their ground state (18 atoms, 40 k-points, further k-points of its own for the field's response): 45 s on 16 vCPUs (AMD EPYC).", "Our DFT code, RPA@r²SCAN dielectric matrix at one q-point with its ground state (18 atoms, 3 k-points, 1,722 empty bands, 150 eV screening cutoff): 2.5 min on 16 vCPUs (Intel Xeon).", "Our DFT code, DD-RSH-CAM single point (18 atoms, 24 k-points): 78 s on 16 vCPUs (AMD EPYC).", "Our DFT code, r²SCAN single point (18 atoms, 24 k-points): 8 s on 4 vCPUs (AMD EPYC).", "Our DFT code, HSE06 single point (18 atoms, 24 k-points): 2.7 min on 16 vCPUs (Intel Xeon).", "Our DFT code, r²SCAN single point with band energies (18 atoms, 81 k-points, bands at 4 k-points): 87 s on 4 vCPUs (Intel Xeon).", "Our DFT code, r²SCAN DFPT Γ-point phonons, permittivity and Born charges with their ground state (18 atoms, 40 k-points, further k-points of its own for the field's response): 88 s on 16 vCPUs (AMD EPYC).", "pydefect, finite-size charge corrections, 13 runs: 2 to 3 s each on 4 vCPUs (AMD EPYC), summing to 31 s.", "Its runs, timed or not, include those on the perfect crystal, and the semilocal search for the defect's structures."]}}